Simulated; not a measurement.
{"formula": "AsP3", "space_group": "Cm", "property": "relaxed structure and formation energy", "method": {"name": "r²SCAN+rVV10", "program": "dft", "known_error": "On layered crystals in our tests, it missed measured formation enthalpies by 0.08 eV per atom and volumes by 1.9% on average. Its competing phases and elements may have used any of our builds. Put on one zero, their energies agreed within 0.13 meV per atom in nine of ten, but about one magnetic run in fifty ended in another state."}, "notes": ["A learned potential took the relaxation's first steps, and DFT finished it. No distortion of lower symmetry was looked for, except any that an order of spins or orbitals brings, so the crystal may be unstable against one.", "The hull is built from a list of measured and predicted phases of these elements, in the same method. Most of those were relaxed by a learned potential and then loosely by DFT, which in a few left the potential's cell as it was.", "A label such as P1 counts that element's sites, in the structure's order.", "The formation energy is relative to grey As and black P (measured enthalpies usually start from red P or else from white P, which lies higher)."], "caution": "Some of these results are doubtful; see the notes after them.", "structure": {"cell": {"a": 10.798, "b": 3.388, "c": 4.524, "beta": 91.86}, "sites": [["As", "2a", 0, 0, 0], ["P", "2a", 0.209, 0, 0.1915], ["P", "2a", 0.5108, 0, 0.6492], ["P", "2a", 0.708, 0, 0.5155]], "relaxed_in": "r²SCAN+rVV10", "before_relaxation": {"source": "a calculated one from the Alexandria database", "space_group": "Cm", "cell": {"a": 11.254, "b": 3.405, "c": 4.592, "beta": 91.77}, "sites": [["As", "2a", 0, 0, 0], ["P", "2a", 0.2021, 0, 0.1929], ["P", "2a", 0.5117, 0, 0.6482], ["P", "2a", 0.7015, 0, 0.5146]]}}, "values": {"formation_energy_eV_per_atom": 0.029, "energy_above_hull_meV_per_atom": 29, "cohesive_energy_eV_per_atom": 3.4, "band_gap_eV": 0.1, "gap_is_direct": true, "least_direct_gap_eV": 0.1, "density_g_per_cm3": 3.37, "volume_Å3_per_atom": 20.67, "magnetic_order": "none", "dimensions_of_bonding": 2, "is_polar": true, "nearest_neighbours_Å": {"P–P": 2.23, "As–P": 2.33}, "neighbours": {"As": "3 P (2 at 2.33 and 1 at 2.39 Å)", "P1": "2 P at 2.24 Å and 1 As at 2.39 Å", "P2": "1 P at 2.23 Å and 2 As at 2.33 Å", "P3": "3 P (1 at 2.23 and 2 at 2.24 Å)"}, "lowest_mixture_of_other_formulas": [{"formula": "P", "share_of_atoms": 0.75}, {"formula": "As", "share_of_atoms": 0.25}], "energy_above_that_mixture_meV_per_atom": 29}, "notes_on_the_results": {"notes": ["With a gap as narrow as this crystal's, r²SCAN+rVV10 can put the wrong valley lowest, as it does in Ge.", "Through its 3 P, As shares corners with 2 As (As–P–As 93°).", "The strongest bonds, judged by their lengths, form layers, and the shortest contact between those is As–P at 3.70 Å.", "Another structure of this formula, one from Alexandria in space group Cm too but with its atoms arranged differently, lies 33 meV per atom above the crystal.", "No moments survive from a start with parallel spins.", "The band gap is direct, at the zone-boundary point k = (1, 0, 0). Here k is in the reciprocal axes of the conventional cell.", "In r²SCAN+rVV10, a gap as narrow as this crystal's is often half the real one, or less."]}, "run_times": {"relaxation_and_ground_state": ["The learned potential PET-MAD, first guess at the structure, which DFT may not use (4 atoms): 14 s on 4 vCPUs (AMD EPYC).", "r²SCAN+rVV10 single point, 3 runs (4 atoms): from 6 s (144 k-points, light settings) to 10 s (135 k-points, spin-polarised) on 4 vCPUs (AMD EPYC), summing to 24 s.", "r²SCAN+rVV10 relaxation (4 atoms, 200 k-points, 11 steps): 21 s on 4 vCPUs (AMD EPYC).", "r²SCAN+rVV10 relaxation (4 atoms, 480 k-points, 8 steps): 11 s on 16 vCPUs (AMD EPYC).", "r²SCAN+rVV10 single point with band energies (4 atoms, 270 k-points, bands at 404 k-points): 7 s on 16 vCPUs (AMD EPYC).", "r²SCAN+rVV10 single point with band energies (4 atoms, 270 k-points, bands at 5 k-points): 9 s on 4 vCPUs (AMD EPYC).", "Together these used 9.3 vCPU-minutes."]}}